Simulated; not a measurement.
{"formula": "Eu2H3Br", "space_group": "P-3m1", "property": "lattice thermal conductivity", "of": {"temperature_K": 300}, "method": {"name": "the phonons' Boltzmann equation with three-phonon, four-phonon and isotope scattering but none by spins, and wave-like tunnelling between branches, on forces from r²SCAN", "program": "The DFT code, phono3py 4.13 and FourPhonon 1.3, with our own scripts for the force constants", "known_error": "In our test of r²SCAN near 300 K on 7 crystals with such strongly damped phonons, it was typically a factor of 1.4 from the measured value, and mostly too low. None of those was a metal or a magnet, or held hydrogen."}, "notes": ["The crystal is taken as perfectly ordered, and any mixing of its elements on one kind of site, as in a solid solution, would usually lower the conductivity, and greatly if their masses differ widely.", "The conductivity is a mean over directions, for the perfect lattice as it is at 0 K, whether or not that survives to this temperature.", "The force constants were fitted to the forces in 124 randomly displaced supercells, with Born charges found by perturbation theory with PBEsol+U, on the crystal as relaxed in that, with a U of 8.8 eV on Eu.", "The forces are those of the ferromagnetic state that was calculated, at 0 K. Heat that the spins carry is left out, and so is their scattering of phonons. That scattering would lower the lattice's part, above all where the spins are disordered. In our test at 300 K, MnF₂, MnO and MnTe, and NiO and Fe₂O₃ with a U, came out at 0.7 to 1.4 times their measured conductivities, but Cr₂O₃ at 3.4 times.", "The strongest bonds set the cubic forces' share, which says little of a loosely held atom.", "The carriers' medians are weighted by the heat that each mode carries, and that of the free path needn't be the product of the other two. These medians follow whichever modes still carry the heat, so more scattering can raise them.", "Branches are counted from the lowest at each wavevector.", "The phonons' mesh has 2,025 wavevectors, and a listed mode's share of the heat is that of all its equivalent wavevectors together. The modes nearest Γ also stand for the longer waves that the mesh misses, so their shares, and those of the lowest frequencies, depend on the mesh. The four-phonon rates are sampled at random, so the lifetime and share of a mode that is scattered mostly that way can be far off.", "Tunnelling between branches is in the conductivity, and is left out of the shares of the heat and of the medians.", "Hydrogen's zero-point motion is large, and its effect on the force constants is left out. In our test, r²SCAN gave LiH 1.5 times its measured conductivity, and NaH 3 times a pressed pellet's.", "The heat capacity and the diffusivity too are the vibrations' alone.", "Wavevectors q are in the reciprocal axes of the conventional cell.", "The remaining notes are on the crystal's structure and ground state.", "r²SCAN can make the volume of a compound of divalent Eu 5% too small.", "r²SCAN puts europium's filled 4f states too high, so the real gap may be much wider than r²SCAN's.", "r²SCAN can choose the wrong magnetic order, or give one to a crystal that really has none."], "caution": "Some of these results are doubtful; see the notes after them.", "values": {"conductivity_W_per_m_K": 2.8, "conductivity_by_axis_W_per_m_K": {"a": 2.9, "b": 2.9, "c": 2.5}, "isotopically_pure_conductivity_W_per_m_K": 2.8, "conductivity_in_100_nm_grains_W_per_m_K": 2.4, "conductivity_by_axis_within_one_100_nm_grain_W_per_m_K": {"a": 2.5, "b": 2.5, "c": 2.1}, "frequency_below_which_heat_is_carried_in_100_nm_grains_cm-1": {"50%": 64, "90%": 102}, "percent_of_heat_by_the_lowest_three_branches_in_100_nm_grains": 60, "lattice_thermal_diffusivity_mm2_per_s": 1.7, "isochoric_heat_capacity_MJ_per_m3_K": 1.61, "heat_carriers": {"median_free_path_nm": 11, "median_speed_km_per_s": 1.6, "median_lifetime_ps": 7.3, "percent_of_heat_capacity_that_carries_half_the_heat": 6.1}, "frequency_below_which_heat_is_carried_cm-1": {"50%": 61, "90%": 101}, "percent_of_heat_by_frequency_cm-1": {"0 to 20": 7, "20 to 40": 17, "40 to 60": 24, "60 to 80": 26, "80 to 100": 16, "100 to 120": 6, "over 120": 5}, "percent_of_heat_by_branch": {"1": 17, "2": 23, "3": 24, "4": 13, "5": 10, "6": 4, "7 to 18": 10}, "modes_that_carry_the_most_heat": [{"branch": 3, "at": "q = (0, 0, 1/9)", "equivalent_wavevectors": 2, "frequency_cm-1": 18, "speed_km_per_s": 3.4, "lifetime_ps": 46, "percent_of_heat": 1.4}, {"branch": 2, "at": "q = (1/15, 0, 1/9)", "equivalent_wavevectors": 6, "frequency_cm-1": 17, "speed_km_per_s": 2.1, "lifetime_ps": 37, "percent_of_heat": 1.2}, {"branch": 3, "at": "q = (1/15, 0, 0)", "equivalent_wavevectors": 6, "frequency_cm-1": 23, "speed_km_per_s": 3.7, "lifetime_ps": 9.1, "percent_of_heat": 1.1}, {"branch": 3, "at": "q = (1/15, 1/15, 1/9)", "equivalent_wavevectors": 12, "frequency_cm-1": 43, "speed_km_per_s": 3.3, "lifetime_ps": 8.3, "percent_of_heat": 1.1}, {"branch": 3, "at": "q = (0, 1/15, 1/9)", "equivalent_wavevectors": 6, "frequency_cm-1": 26, "speed_km_per_s": 3.1, "lifetime_ps": 15, "percent_of_heat": 1.1}, {"branch": 1, "at": "q = (1/15, 0, 0)", "equivalent_wavevectors": 6, "frequency_cm-1": 13, "speed_km_per_s": 2.1, "lifetime_ps": 26, "percent_of_heat": 1.0}, {"branch": 1, "at": "q = (0, 1/15, 1/9)", "equivalent_wavevectors": 6, "frequency_cm-1": 18, "speed_km_per_s": 2.3, "lifetime_ps": 27, "percent_of_heat": 1.0}, {"branch": 2, "at": "q = (1/15, 0, 0)", "equivalent_wavevectors": 6, "frequency_cm-1": 13, "speed_km_per_s": 2.2, "lifetime_ps": 22, "percent_of_heat": 1.0}], "heat_capacity_weighted_anharmonic_linewidth_percent_of_frequency": 4.2, "cubic_forces_at_classical_thermal_displacements_percent_of_harmonic": 19, "four_phonon_percent_of_heat_carrying_phonons_scattering": 25, "tunnelling_percent_of_conductivity": 5}, "structure": {"cell": {"a": 4.06, "c": 7.079}, "sites": [["Eu", "2d", "1/3", "2/3", 0.1902], ["H", "1a", 0, 0, 0], ["H", "2d", "1/3", "2/3", 0.8522], ["Br", "1b", 0, 0, 0.5]], "relaxed_in": "r²SCAN", "starting_structure": "a calculated one from the Materials Project"}, "ground_state": {"method": "r²SCAN", "program": "dft", "energy_above_hull_meV_per_atom": 0, "magnetic_order": "ferromagnetic", "kind_of_order_is_decided_in_this_method": false}, "notes_on_the_results": {"notes": ["The conductivity would be 54% higher without four-phonon scattering, and 3% lower in the relaxation-time approximation. The rise without four-phonon scattering is more than those collisions' share suggests, partly since it rests on modes with little other scattering, which are sampled coarsely.", "Our own correction for the longest sound waves, which phono3py's mesh samples poorly, gives 4% of the conductivity.", "The grains' walls are taken to scatter every phonon. The conductivity in grains includes 0.15 W/(m K) of tunnelling, which was calculated again with the walls' scattering added to the modes' widths. The values by axis within one grain include tunnelling.", "Tunnelling isn't calculated again for the mean values without four-phonon scattering and with one isotope of each element, but is held at 0.15 W/(m K).", "By the fitted force constants, the lowest optical mode at Γ is 75 cm⁻¹, moving the atoms mostly perpendicular to c, with 100% of its kinetic energy on Eu; and the lowest mode of the waves that double the cell, at A, is 41 cm⁻¹, moving the atoms mostly perpendicular to c, with 99% of its kinetic energy on Eu. A mode can be low because its atoms are heavy, so these shares needn't show which atom is held most loosely.", "At 300 K its phonons are strongly damped. Heat then also shifts their frequencies, which is left out, and can change the value by a third or more.", "A separate calculation of its harmonic spectrum, by frozen waves, found no imaginary mode at its own wavevectors.", "The remaining notes are on the crystal's structure and ground state.", "The magnetic order is undecided, since the lowest states are too close to rank with confidence.", "The gap depends on the order: in r²SCAN and on the same k-points, another state, with opposed spins and no net moment, has a gap that is 0.27 eV wider."]}, "run_times": {"this_property": ["Drawing of randomly displaced supercells: 1 s on 4 vCPUs (AMD EPYC).", "r²SCAN single point, 128 runs (spin-polarised): from 9 s (18 atoms, 48 k-points) to 59 s (30 atoms, 90 k-points) on 16 vCPUs (AMD EPYC), summing to 49 min.", "PBEsol+U single point, 3 runs (6 atoms, spin-polarised): from 5 s (144 k-points) to 9 s (576 k-points) on 4 vCPUs (AMD EPYC), summing to 22 s.", "PBEsol+U relaxation (6 atoms, 196 k-points, spin-polarised, 5 steps): 13 s on 4 vCPUs (AMD EPYC).", "PBEsol+U single point with band energies, 3 runs (6 atoms, 450 k-points, spin-polarised): from 6 s (bands at 15 k-points) to 21 s (bands at 175 k-points) on 4 vCPUs (AMD EPYC), summing to 34 s.", "PBEsol+U DFPT permittivity and Born charges with their ground state (6 atoms, 288 k-points, 1,944-point k-mesh for the density and further k-points of its own for the field's response, spin-polarised): 88 s on 16 vCPUs (AMD EPYC).", "phono3py and FourPhonon, phonon Boltzmann transport with three-phonon scattering and randomly sampled four-phonon processes, after a fit of force constants to given forces (6 atoms, 2,025 three-phonon q-points): 1.7 min on 16 vCPUs (Intel Xeon).", "Together these used 14 vCPU-hours."]}}